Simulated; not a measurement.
{"formula": "Cu2Ga2Se7Cl8", "space_group": "C2/c", "property": "band gap", "method": {"name": "HSE06, without phonons or spin–orbit coupling, but for the values that name the coupling", "program": "dft", "known_error": "In our tests on 80 compounds of Cu or Ag, HSE06 missed the measured gap by 0.35 eV on average, and was usually too narrow."}, "notes": ["HSE06's band edges were sought on its k-mesh, at points where the ground state's bands lie at or near their edges, and where its own levels pointed to a narrower gap. So a place that symmetry doesn't fix is usually taken from those bands, and is only rough.", "Coordinates of k are in the reciprocal axes of the conventional cell."], "structure": {"cell": {"a": 9.094, "b": 16.108, "c": 14.353, "beta": 101.56}, "sites": [["Cu", "8f", 0.1374, 0.1069, 0.3722], ["Ga", "8f", 0.0025, 0.3098, 0.4997], ["Se", "4e", 0, 0.9182, 0.25], ["Se", "8f", 0.0586, 0.0102, 0.1362], ["Se", "8f", 0.0805, 0.5045, 0.6964], ["Se", "8f", 0.2465, 0.0972, 0.237], ["Cl", "8f", 0.0048, 0.2345, 0.3705], ["Cl", "8f", 0.0751, 0.2434, 0.6313], ["Cl", "8f", 0.1816, 0.4029, 0.4898], ["Cl", "8f", 0.2136, 0.3691, 0.0163]], "relaxed_in": "r²SCAN+rVV10", "starting_structure": "a calculated one from the Materials Cloud three-dimensional crystals database, as copied in the data set Massive Atomic Diversity"}, "values": {"band_gap_eV": 2.68, "gap_type": "indirect", "valence_top_at": "near k = (0.07, 1, 0.33)", "conduction_bottom_at": "zone-boundary point k = (0.5, 0.5, 0)", "least_direct_gap_eV": 2.74, "least_direct_gap_at": "zone-boundary point k = (0, 1, 0)", "band_gap_with_spin_orbit_eV": 2.65}, "ground_state": {"method": "r²SCAN+rVV10", "program": "dft", "energy_above_hull_meV_per_atom": 0, "band_gap_eV": 1.78, "magnetic_order": "none"}, "notes_on_the_results": {"notes": ["The gap with spin–orbit coupling is HSE06's, less the 0.03 eV that the coupling takes from the gap in r²SCAN on this structure."]}, "run_times": {"this_property": ["HSE06 single point with band energies (38 atoms, 9 k-points, bands at 7 k-points): 53 s on 32 vCPUs (AMD EPYC).", "r²SCAN single point, 2 runs (38 atoms): 11 s (12 k-points) and 16 s (40 k-points) on 16 vCPUs (AMD EPYC).", "r²SCAN single point with band energies, 3 runs (38 atoms, 12 k-points): from 18 s (bands at 15 k-points) to 59 s (bands at 73 k-points) on 16 vCPUs, summing to 1.9 min.", "r²SCAN+SOC single point with band energies (38 atoms, 12 k-points, with a search for the band edges over many further k-points): 46 s on 16 vCPUs (AMD EPYC).", "Together these used 77 vCPU-minutes.", "Of these, the runs added for a study of the band edges with spin–orbit coupling (methods run: r²SCAN, r²SCAN+SOC) used 49 vCPU-minutes.", "A calculation may also rest on runs that weren't added for it."]}}